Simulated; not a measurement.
{"formula": "AgPdF6", "space_group": "P-1", "property": "surface energy and band edges", "of": {"face": "(1 1 2)", "termination": "F, with F at 0.11 Å and 4 F at 1.17 Å beneath it as cut"}, "method": {"name": "r²SCAN on a slab", "program": "dft"}, "notes": ["The cut parts a slightly buckled plane of atoms, and a face that ends in the whole plane can have very different values.", "The cut breaks 6.9 Ag–F (2.12 to 2.18 Å) bonds per nm², for the two new faces together.", "The slab is bare and stoichiometric. A learned potential (PET-OMat) chose its cut and starting positions, from which r²SCAN relaxed it, with its middle held.", "The remaining notes are on the crystal's structure and ground state.", "r²SCAN can choose the wrong magnetic order, or give one to a crystal that really has none."], "caution": "Some of these results are doubtful; see the notes after them.", "values": {"surface_energy_J_per_m2": null, "ionisation_energy_eV": null, "electron_affinity_eV": null}, "structure": {"cell": {"a": 4.973, "b": 5.037, "c": 10.033, "alpha": 77.1, "beta": 77.61, "gamma": 60.98}, "sites": [["Ag", "1a", 0, 0, 0], ["Ag", "1h", 0.5, 0.5, 0.5], ["Pd", "2i", 0.2019, 0.2856, 0.2497], ["F", "2i", 0.0768, 0.6717, 0.8687], ["F", "2i", 0.138, 0.437, 0.6328], ["F", "2i", 0.1579, 0.951, 0.3626], ["F", "2i", 0.2607, 0.6265, 0.1361], ["F", "2i", 0.4654, 0.9791, 0.8658], ["F", "2i", 0.4898, 0.2318, 0.3672]], "relaxed_in": "r²SCAN", "starting_structure": "a measured one from the Crystallography Open Database", "slab": {"atoms": 80, "thickness_A": 18.3, "surface_cell": {"a": 5.08, "b": 11.45, "gamma": 90.1}}}, "ground_state": {"method": "r²SCAN", "program": "dft", "energy_above_hull_meV_per_atom": 0, "magnetic_order": "ferromagnetic"}, "notes_on_the_results": {"notes": ["The slab, or the cell that it's set against, may not have kept the crystal's state of spins and orbitals, since the slab has under a quarter of that cell's gap. So its figures are unreliable, and none is given as a value.", "The remaining notes are on the crystal's structure and ground state.", "Without a U, the gap in r²SCAN of a compound with moments on an open d shell can be several times too narrow."], "on_the_method": {"known_error": "None applies, since it gives no value."}}, "run_times": {"this_property": ["The learned potential PET-OMat, first guess at the structure, which DFT may not use (16 atoms): 10 s on 4 vCPUs (AMD EPYC).", "The learned potential PET-OMat, screening and relaxations of candidate slabs, 5 runs: from 90 s (at most 96 atoms, 1 face) to 8.8 min (at most 96 atoms, 13 faces) on 16 vCPUs, summing to 23 min.", "r²SCAN relaxation in a fixed cell, 8 runs (spin-polarised, cell with vacuum): from 99 s (48 atoms, 10 k-points, 9 steps) to 13 min (80 atoms, 32 k-points, 7 steps) on 16 vCPUs (AMD EPYC), summing to 39 min.", "r²SCAN single point, 11 runs (spin-polarised): from 20 s (16 atoms, 144 k-points) to 8.1 min (48 atoms, 66 k-points, cell with vacuum) on 16 vCPUs (AMD EPYC), summing to 32 min.", "r²SCAN single point (16 atoms, 990 k-points, spin-polarised): 6 s on one H100 GPU.", "r²SCAN single point, 2 runs (80 atoms, 66 k-points, spin-polarised, cell with vacuum): 7.5 to 7.7 min each on 32 vCPUs (AMD EPYC).", "r²SCAN single point (32 atoms, 96 k-points, spin-polarised): 99 s on 4 vCPUs (Intel Xeon 6975P-C).", "r²SCAN single point with band energies, 3 runs (spin-polarised): from 12 s (16 atoms, 96 k-points, bands at 1 k-point) to 6.3 min (80 atoms, 55 k-points, bands at 22 k-points, cell with vacuum) on 16 vCPUs (AMD EPYC), summing to 12 min.", "r²SCAN single point with band energies (16 atoms, 32 k-points, bands at 1 k-point, spin-polarised): 15 s on 4 vCPUs (AMD EPYC).", "r²SCAN single point with band energies (80 atoms, 66 k-points, bands at 22 k-points, spin-polarised, cell with vacuum): 9.8 min on 32 vCPUs (AMD EPYC).", "HSE06 single point with band energies (16 atoms, 32 k-points, bands at 5 k-points, spin-polarised): 52 s on 16 vCPUs (AMD EPYC).", "HSE06 single point, unfinished, 3 runs (spin-polarised, cell with vacuum): from 5.0 h (48 atoms, 8 k-points) to 5.1 h (64 atoms, 8 k-points) on 16 vCPUs (AMD EPYC), summing to 15 h.", "Together these used 284 vCPU-hours and 6 s of an H100.", "These runs were for 3 cuts of its faces together."]}}